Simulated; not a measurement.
{"formula": "Ni2IrGa", "space_group": "P4/mmm", "property": "optical response and colour of a metal", "method": {"name": "r²SCAN", "program": "dft", "known_error": "In our tests on 21 metals, its reflectance near 633 nm missed the measured one by 4 percentage points in the median, but by 19 to 28 in copper, TiN and AuAl₂, and in an earlier test by 38 in VN."}, "notes": ["The spectrum is that of independent particles, without local fields or spin–orbit coupling. The free electrons' damping isn't calculated, but taken as 0.1 eV. The transitions between bands are smeared by 0.1 eV, and their lifetimes, which would smooth peaks and dips, are left out.", "A reflectance is a flat surface's at normal incidence, and the colour is that of its mirror reflection in daylight. They and ε are means over polarisations. The film is free-standing and has that mean ε, and the sunlight is AM1.5G. The sphere is far smaller than the wavelength, and a value for a range is a mean over photon energy. The dip is the lowest clear local minimum from 390 to 750 nm, and its place is only rough.", "These are the figures of the magnetic order that is given, and can change much with that order. The plasma energy and colour can be far off if the moments are false.", "The lowest plasmon is taken as the first energy at which ε₁ rises through zero with an ε₂ under 2, or under 5 if that zero is sharp. The strongest peak of energy loss can lie far higher. Over 8 eV ε₁ often grazes zero, so the plasmon can be many eV wide, and another zero could have counted. Its energy hasn't been tested against measurement.", "The remaining notes are on the crystal's structure and ground state.", "r²SCAN can give a metal moments that are too large, or that the real one lacks, and can choose the wrong order."], "caution": "The crystal's structure or ground state is in some doubt; see the notes after the results.", "structure": {"cell": {"a": 3.611, "c": 3.759}, "sites": [["Ni", "2e", 0, 0.5, 0.5], ["Ir", "1a", 0, 0, 0], ["Ga", "1c", 0.5, 0.5, 0]], "relaxed_in": "r²SCAN", "starting_structure": "a calculated one from the Alexandria database"}, "values": {"unscreened_plasma_energy_of_free_electrons_eV": 5.2, "least_unscreened_plasma_energy_over_polarisations_eV": 5.06, "polarisation_of_plasmon_and_onset": "none, as they are those of the mean ε", "lowest_plasmon_eV": 18.18, "interband_onset_eV": null, "reflectance_percent": {"450 nm": 58, "550 nm": 59, "633 nm": 56, "650 nm": 57}, "permittivity_at_633_nm": {"ε1": -1.9, "ε2": 20}, "dip_in_reflectance": {"wavelength_nm": 620, "reflectance_percent": 55}, "interband_ε2": {"0.5 eV": 88, "0.75 eV": 52, "1 eV": 48, "1.25 eV": 35, "1.5 eV": 24, "2 eV": 20, "3 eV": 14, "5 eV": 6.8}, "plasmonic_quality_−ε1/ε2_at_633_nm": 0.1, "colour_CIELAB": {"L*": 81, "a*": -3, "b*": 0, "C*": 3}, "sunlight_absorbed_by_an_opaque_piece_percent": 35, "daylight_through_a_10_nm_film_percent": 20, "width_of_hyperbolic_range_eV": 0.0, "absorption_of_a_small_sphere_in_water_um2_per_um3": {"400 to 700 nm": 15, "700 to 1350 nm": 4.5}, "mean_interband_ε2_from_800_to_2500_nm": 46}, "ground_state": {"method": "r²SCAN", "program": "dft", "energy_above_hull_meV_per_atom": 23, "magnetic_order": "ferromagnetic", "kind_of_order_is_decided_in_this_method": false}, "notes_on_the_results": {"notes": ["The free electrons' plasma energy is 5.20 eV (5.3 across c and 5.1 along c). The mean ε₁ first rises through zero at 4.88 eV, but with an ε₂ of 6.7 that is too damped to count as a plasmon. The lowest zero that is sharp, or has little loss, is the plasmon at 18.18 eV.", "Up to 8 eV, the mean ε₂ of the transitions between bands has a local peak of 8.3 at 5.4 eV. It is already over 1 at 0.3 eV, the lowest energy that is looked at, so no onset is given. A clear window, in which it stays under 1 just above the plasmon, is looked for only where the plasmon lies under 5 eV.", "At 633 nm, by axis, ε is −3.0 + 19i across c and 0.34 + 22i along c.", "The absorption of a small sphere of it in water has no strong, clear peak between 0.5 and 5 eV, but rises to 58 μm² per μm³ by 5 eV. The sphere's plasmon needs ε₁ near −3.5 and a small ε₂.", "From 6.51 eV to 7.75 eV, ε₁ is negative for one polarisation and positive for another, and that is the widest of several such stretches. But to count as hyperbolic it has to be larger in size than ε₂ in both, and no such range is 0.05 eV wide. Within that stretch it comes nearest at 7.40 eV, where ε is −1.3 + 5.9i across c and 1.3 + 5.8i along c.", "The remaining notes are on the crystal's structure and ground state.", "The magnetic order is undecided, since the lowest states are too close to rank with confidence."]}, "run_times": {"this_property": ["r²SCAN single point with independent-particle optics (4 atoms, 4,056 k-points, 2,028-point k-mesh for the optics, 68 bands, k·p interpolation between the k-points, spin-polarised): 2.4 min on 4 vCPUs (AMD EPYC)."]}}